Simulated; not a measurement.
{"formula": "Sr2Ge", "space_group": "P6_3/mmc", "property": "plasma frequency and Fermi velocity", "method": {"name": "r²SCAN", "program": "The DFT code and BoltzTraP2 26.3.1", "known_error": "In our tests on 28 metals, its plasma frequencies missed the measured ones by 13% in the median and were mostly too high, most of all in the magnets Fe and FeSn, at 1.7 and 2.6 times the measured."}, "notes": ["BoltzTraP2 interpolated the bands from 1482 irreducible k-points. The sums over the Fermi surface are at 300 K, without spin–orbit coupling. The plasma frequency is Drude's, unscreened. All electrons are taken to have one mean free path λ, which isn't calculated. Correlations that make electrons heavier are left out."], "caution": "Some of these results are doubtful; see the notes after them.", "values": {"plasma_frequency_eV": 0.79, "rms_fermi_velocity_1e5_m_per_s": 4.21, "resistivity_times_mean_free_path_1e-16_ohm_m2": 353, "lowest_plasma_frequency_eV": 0.74, "highest_plasma_frequency_eV": 0.89, "resistivity_times_mean_free_path_along_best_axis_1e-16_ohm_m2": 314, "resistivity_times_mean_free_path_along_worst_axis_1e-16_ohm_m2": 375}, "structure": {"cell": {"a": 5.414, "c": 7.599}, "sites": [["Sr", "2a", 0, 0, 0], ["Sr", "2c", "1/3", "2/3", 0.25], ["Ge", "2d", "1/3", "2/3", 0.75]], "relaxed_in": "r²SCAN", "starting_structure": "a calculated one from the Alexandria database"}, "ground_state": {"method": "r²SCAN", "program": "dft", "energy_above_hull_meV_per_atom": 84, "magnetic_order": "none"}, "notes_on_the_results": {"notes": ["The plasma frequency is 0.74 eV in the ab plane and 0.89 along c, with a root mean square of 0.79. On their own k-mesh, these sums have 0.044 states per eV and atom at the Fermi level.", "The resistivity times λ is 375 × 10⁻¹⁶ Ω m² in the ab plane and 314 along c, with a harmonic mean of 353.", "In this method it has few carriers, whose number rests on a slight overlap of the bands, so these figures are only rough.", "The remaining notes are on the crystal's structure and ground state.", "The crystal lies 84 meV per atom above another structure of this formula, a measured one (COD 1520914) in space group Pnma."]}, "run_times": {"this_property": ["r²SCAN single point with band energies, 2 runs (6 atoms, 384 k-points): 15 s (bands at 95 k-points) and 18 s (bands at 48 k-points) on 4 vCPUs (Intel Xeon).", "r²SCAN single point with band energies, 7 runs (6 atoms, 384 k-points): from 8 s (bands at 320 k-points) to 32 s (bands at 1,482 k-points) on 16 vCPUs (Intel Xeon), summing to 1.7 min.", "BoltzTraP2, band interpolation and Boltzmann transport, 5 runs (6 atoms, 2 bands): from 2 s (95 irreducible k-points) to 17 s (1,482 irreducible k-points) on 4 vCPUs (AMD EPYC), summing to 30 s.", "Together these used 31 vCPU-minutes."]}}